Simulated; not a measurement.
{"formula": "C7H6MnN4O2", "space_group": "P2_1/c", "property": "effective masses", "method": {"name": "r²SCAN+rVV10 without spin–orbit coupling or phonons, as the bare bands' conductivity masses, averaged over each edge's carriers at 300 K", "program": "The DFT code and BoltzTraP2 26.3.1"}, "notes": ["A carrier's mass is the harmonic mean over directions.", "The distance to the next band is the least at one k-point, among the states within 0.1 eV of the edge.", "The moments are held in their order, which a real crystal may have lost at 300 K. Another order, even of nearly the same energy, can halve or double a heavy mass.", "Coordinates of k are in the reciprocal axes of the conventional cell.", "The remaining notes are on the crystal's structure and ground state.", "r²SCAN makes azides too stable beside N₂. So an azide can seem stable though the real one would release energy by giving off N₂.", "Without a U, the gap in r²SCAN+rVV10 of a compound with moments on an open d shell can be several times too narrow.", "r²SCAN+rVV10 can choose the wrong magnetic order, or give one to a crystal that really has none."], "caution": "Some of these results are doubtful; see the notes after them.", "structure": {"cell": {"a": 9.204, "b": 10.963, "c": 7.8, "beta": 105.05}, "sites": [["Mn", "4e", 0.0175, 0.1276, 0.3774], ["C", "4e", 0.2261, 0.1999, 0.1414], ["C", "4e", 0.3265, 0.5935, 0.3536], ["C", "4e", 0.3805, 0.1623, 0.1416], ["C", "4e", 0.3868, 0.7011, 0.4388], ["C", "4e", 0.4121, 0.5215, 0.2689], ["C", "4e", 0.442, 0.0543, 0.2257], ["C", "4e", 0.4686, 0.2354, 0.0619], ["O", "4e", 0.1437, 0.124, 0.1945], ["O", "4e", 0.1831, 0.193, 0.5892], ["N", "4e", 0.0832, 0.6901, 0.6731], ["N", "4e", 0.0939, 0.6302, 0.7996], ["N", "4e", 0.1035, 0.5691, 0.927], ["N", "4e", 0.1779, 0.5573, 0.3488], ["H", "4e", 0.1459, 0.5862, 0.458], ["H", "4e", 0.1688, 0.0352, 0.8412], ["H", "4e", 0.3226, 0.7563, 0.5087], ["H", "4e", 0.3742, -0.003, 0.2881], ["H", "4e", 0.3631, 0.0613, 0.7027], ["H", "4e", 0.4215, 0.181, 0.4972]], "relaxed_in": "r²SCAN+rVV10", "starting_structure": "a measured one from the Crystallography Open Database"}, "values": {"electron_mass_mₑ": 3.5, "electron_masses_by_direction_mₑ": {"at 2° from a": 1.9, "at 2° from the normal to the ab plane": 3.6, "along b": 20}, "electron_density_of_states_mass_mₑ": 3.5, "effective_density_of_conduction_states_at_300_K_per_cm3": 1.6e+20, "conduction_bottom_at": "zone-boundary point k = (0.5, 0.5, −0.5)", "distance_to_the_next_conduction_band_of_its_spin_eV": 0.06, "hole_mass_mₑ": 3.3, "hole_masses_by_direction_mₑ": {"at 6° from the normal to the bc plane": 1.4, "at 6° from c": 8.4, "along b": 25}, "hole_density_of_states_mass_mₑ": 4.4, "effective_density_of_valence_states_at_300_K_per_cm3": 2.3e+20, "valence_top_at": "zone-boundary point k = (0, 0, 0.5)", "distance_to_the_next_valence_band_of_its_spin_eV": 0.0}, "ground_state": {"method": "r²SCAN+rVV10", "program": "dft", "energy_above_hull_meV_per_atom": 226, "magnetic_order": "antiferromagnetic"}, "notes_on_the_results": {"notes": ["The remaining notes are on the crystal's structure and ground state.", "Its volume ends 6% smaller than in the measured structure from which it began."], "on_the_method": {"known_error": "We have no test on magnets or on bands as narrow as its electrons' and holes', whose masses depend strongly on the functional, and whose real carriers often hop as small polarons."}}, "run_times": {"this_property": ["r²SCAN+rVV10 single point with band energies, 6 runs (80 atoms, 60 k-points, spin-polarised): from 51 s (bands at 37 k-points) to 4.1 min (bands at 320 k-points) on 16 vCPUs (AMD EPYC), summing to 15 min.", "BoltzTraP2, band interpolation and Boltzmann transport (80 atoms, 16 bands, 576 irreducible k-points): 22 s on 4 vCPUs (AMD EPYC).", "Together these used 3.9 vCPU-hours."]}}